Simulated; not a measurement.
{"formula": "SrCaZnBi2", "space_group": "Cmc2_1", "property": "lattice thermal conductivity", "of": {"temperature_K": 300}, "method": {"name": "the phonons' Boltzmann equation with three-phonon, four-phonon and isotope scattering, and wave-like tunnelling between branches, on forces from r²SCAN+rVV10", "program": "The DFT code, phono3py 4.13 and FourPhonon 1.3, with our own scripts for the force constants", "known_error": "In our test of r²SCAN near 300 K on 44 crystals that are bonded in three dimensions, it lay typically 13% above single crystals' measured values and 50% above polycrystals', and one in ten was off by a factor of 2."}, "notes": ["The crystal is taken as perfectly ordered, and any mixing of its elements on one kind of site, as in a solid solution, would usually lower the conductivity, and greatly if their masses differ widely.", "The conductivity is a mean over directions, for the perfect lattice as it is at 0 K, whether or not that survives to this temperature.", "The force constants were fitted to the forces in 142 randomly displaced supercells, with Born charges found by perturbation theory with r²SCAN.", "The strongest bonds set the cubic forces' share, which says little of a loosely held atom.", "The carriers' medians are weighted by the heat that each mode carries, and that of the free path needn't be the product of the other two. These medians follow whichever modes still carry the heat, so more scattering can raise them.", "Branches are counted from the lowest at each wavevector.", "The phonons' mesh has 810 wavevectors, and a listed mode's share of the heat is that of all its equivalent wavevectors together. The modes nearest Γ also stand for the longer waves that the mesh misses, so their shares, and those of the lowest frequencies, depend on the mesh.", "Tunnelling between branches is in the conductivity, and is left out of the shares of the heat and of the medians.", "An element's sites are numbered in the order in which the structure lists them.", "Wavevectors q are in the reciprocal axes of the conventional cell. After ≡ comes the shortest equivalent one.", "The vibrations are calculated without spin–orbit coupling, which can shift them with such heavy atoms.", "The remaining notes are on the crystal's structure and ground state.", "Without spin–orbit coupling, the gap in r²SCAN+rVV10 of a compound of Pb, Bi or Po can be far wider than the real one, as it is in PbTe and Bi₂Te₃.", "With spin–orbit coupling a gap in r²SCAN+rVV10 is usually too narrow, so it needn't be nearer the real one than the gap without."], "values": {"conductivity_W_per_m_K": 1.4, "conductivity_by_axis_W_per_m_K": {"a": 1.9, "b": 1.2, "c": 1.0}, "isotopically_pure_conductivity_W_per_m_K": 1.4, "conductivity_in_100_nm_grains_W_per_m_K": 1.0, "conductivity_by_axis_within_one_100_nm_grain_W_per_m_K": {"a": 1.3, "b": 0.9, "c": 0.81}, "frequency_below_which_heat_is_carried_in_100_nm_grains_cm-1": {"50%": 45, "90%": 146}, "percent_of_heat_by_the_lowest_three_branches_in_100_nm_grains": 52, "lattice_thermal_diffusivity_mm2_per_s": 1.0, "isochoric_heat_capacity_MJ_per_m3_K": 1.31, "heat_carriers": {"median_free_path_nm": 20, "median_speed_km_per_s": 1.6, "median_lifetime_ps": 13, "percent_of_heat_capacity_that_carries_half_the_heat": 1.1}, "frequency_below_which_heat_is_carried_cm-1": {"50%": 32, "90%": 121}, "percent_of_heat_by_frequency_cm-1": {"0 to 20": 26, "20 to 40": 33, "40 to 60": 18, "60 to 80": 7, "80 to 100": 4, "100 to 120": 2, "120 to 140": 2, "140 to 160": 1, "160 to 180": 3, "over 180": 4}, "percent_of_heat_by_branch": {"1": 17, "2": 20, "3": 26, "4": 5, "5": 2, "6": 3, "7 to 30": 26}, "modes_that_carry_the_most_heat": [{"branch": 3, "at": "q = (1/15, 0, 0)", "equivalent_wavevectors": 2, "frequency_cm-1": 17, "speed_km_per_s": 3.5, "lifetime_ps": 100, "percent_of_heat": 5.3}, {"branch": 3, "at": "q = (1/15, 0, 1/9)", "equivalent_wavevectors": 4, "frequency_cm-1": 23, "speed_km_per_s": 3.2, "lifetime_ps": 35, "percent_of_heat": 2.8}, {"branch": 3, "at": "q = (1/15, 1/3, 1/9)", "equivalent_wavevectors": 8, "frequency_cm-1": 31, "speed_km_per_s": 3.2, "lifetime_ps": 16, "percent_of_heat": 2.6}, {"branch": 2, "at": "q = (0, 0, 1/9)", "equivalent_wavevectors": 2, "frequency_cm-1": 10, "speed_km_per_s": 2.0, "lifetime_ps": 140, "percent_of_heat": 2.5}, {"branch": 1, "at": "q = (1/15, 0, 0)", "equivalent_wavevectors": 2, "frequency_cm-1": 10, "speed_km_per_s": 2.0, "lifetime_ps": 140, "percent_of_heat": 2.3}, {"branch": 3, "at": "q = (1/15, 1/3, 0)", "equivalent_wavevectors": 4, "frequency_cm-1": 29, "speed_km_per_s": 3.5, "lifetime_ps": 20, "percent_of_heat": 2.2}, {"branch": 2, "at": "q = (1/15, 1/3, 0)", "equivalent_wavevectors": 4, "frequency_cm-1": 14, "speed_km_per_s": 1.8, "lifetime_ps": 70, "percent_of_heat": 1.9}, {"branch": 3, "at": "q = (0, 1/3, 1/9)", "equivalent_wavevectors": 4, "frequency_cm-1": 23, "speed_km_per_s": 2.7, "lifetime_ps": 28, "percent_of_heat": 1.8}], "heat_capacity_weighted_anharmonic_linewidth_percent_of_frequency": 2.3, "cubic_forces_at_classical_thermal_displacements_percent_of_harmonic": 21, "four_phonon_percent_of_heat_carrying_phonons_scattering": 11, "tunnelling_percent_of_conductivity": 7}, "structure": {"cell": {"a": 4.693, "b": 17.901, "c": 7.327}, "sites": [["Sr", "4a", 0, 0.2024, 0], ["Ca", "4a", 0, 0.0142, 0.2841], ["Zn", "4a", 0, 0.4105, 0.124], ["Bi", "4a", 0, 0.1637, 0.5214], ["Bi", "4a", 0, 0.4341, 0.5093]], "relaxed_in": "r²SCAN+rVV10", "starting_structure": "a calculated one, made by putting other elements into a structure from the Materials Project or the Crystallography Open Database and relaxing it with the learned potential PET-OMat"}, "ground_state": {"method": "r²SCAN+rVV10", "program": "dft", "energy_above_hull_meV_per_atom": 0, "magnetic_order": "none"}, "notes_on_the_results": {"notes": ["The conductivity would be 13% higher without four-phonon scattering, and unchanged in the relaxation-time approximation.", "Our own correction for the longest sound waves, which phono3py's mesh samples poorly, gives 11% of the conductivity.", "The grains' walls are taken to scatter every phonon. The conductivity in grains includes 0.10 W/(m K) of tunnelling, which was calculated again with the walls' scattering added to the modes' widths. The values by axis within one grain include tunnelling.", "Tunnelling isn't calculated again for the mean values without four-phonon scattering and with one isotope of each element, but is held at 0.10 W/(m K).", "By the fitted force constants, the lowest optical mode at Γ is 45 cm⁻¹, with 40% of its kinetic energy on Sr, 38% on Bi (26% on Bi2 and 12% on Bi1) and 20% on Zn; and the lowest mode of the waves that double the cell, at the zone-boundary point q = (1, 0, 0) ≡ (0, 1, 0), is 20 cm⁻¹, moving the atoms mostly along c, with 76% of its kinetic energy on Bi (45% on Bi2 and 31% on Bi1) and 15% on Zn. Under 40 cm⁻¹ the fit can be off by tens of cm⁻¹, and can hide a weak instability. A mode can be low because its atoms are heavy, so these shares needn't show which atom is held most loosely.", "A separate calculation of its harmonic spectrum, by frozen waves, found no imaginary mode at its own wavevectors."]}, "run_times": {"this_property": ["Drawing of randomly displaced supercells: 2 s on 4 vCPUs (AMD EPYC).", "r²SCAN+rVV10 single point, 146 runs: from 16 s (30 atoms, 18 k-points) to 84 s (50 atoms, 40 k-points) on 16 vCPUs (AMD EPYC), summing to 80 min.", "r²SCAN DFPT permittivity and Born charges with their ground state (10 atoms, 160 k-points, further k-points of its own for the field's response): 88 s on 16 vCPUs (AMD EPYC).", "phono3py and FourPhonon, phonon Boltzmann transport with three-phonon scattering and randomly sampled four-phonon processes, after a fit of force constants to given forces (10 atoms, 810 three-phonon q-points): 3.8 min on 16 vCPUs (AMD EPYC).", "Together these used 23 vCPU-hours."]}}